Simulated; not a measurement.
{"formula": "SrBi2O6", "space_group": "P-31m", "property": "relaxed structure and ground state", "method": {"name": "vdW-DF2", "program": "VASP 6.6.1", "in_general": "The crystal is relaxed with density functional theory in VASP, a plane-wave PAW code, using vdW-DF2, a nonlocal van der Waals functional, with spin. DFT starts from a learned potential's guess (PET-MAD or PET-OMat) where that lies near the starting structure, and from the starting structure too where the guess goes far. A few collinear magnetic orders are tried wherever a moment survives, and the relaxation keeps the starting symmetry unless such an order lowers it. All this is at 0 K, for perfectly ordered crystals, without zero-point energy, spin–orbit coupling or a Hubbard U. VASP gives the energies, forces and stresses, and our own optimiser moves the atoms and the cell, with the stress corrected for the finite cutoff."}, "values": {"volume_Å3_per_atom": 17.36, "density_g_per_cm3": 6.39, "formation_energy_eV_per_atom": -1.529, "band_gap_eV": 0.67, "least_direct_gap_eV": 0.91, "magnetic_order": "none"}, "structure": {"cell": {"a": 5.778, "c": 5.405}, "sites": [["Sr", "1a", 0, 0, 0], ["Bi", "2d", "1/3", "2/3", 0.5], ["O", "6k", 0.3685, 0, 0.2777]], "relaxed_in": "vdW-DF2", "starting_structure": "a measured one from the Crystallography Open Database", "before_relaxation": {"space_group": "P-31m", "cell": {"a": 5.541, "c": 5.34}, "sites": [["Sr", "1a", 0, 0, 0], ["Bi", "2d", "1/3", "2/3", 0.5], ["O", "6k", 0.3722, 0, 0.2764]]}}, "measured": ["Measured at an unlisted temperature: a = 5.541 Å and c = 5.340 Å (Kumada et al., Journal of Asian Ceramic Societies 2, 150, 2014; COD 1544910). The relaxed volume is 10.1% larger. In the measured cell, the relaxed fractional coordinates put every atom within 0.03 Å of its measured place."], "notes_on_the_results": {"notes": ["Relaxed SrBi₂O₆: space group P-31m, 9 atoms in the primitive cell, 17.36 Å³ per atom, 6.39 g/cm³", "Neighbours: Sr has 6 O at 2.61 Å [SrO₆ octahedron]. Bi has 6 O at 2.19 Å [BiO₆ octahedron, angles 81 to 94°]. O has 2 Bi at 2.19 Å (99° apart) and 1 Sr at 2.61 Å. The shortest Bi–Bi distance is 3.34 Å.", "Formation energy: −1.529 eV per atom, from fcc Sr (space group Fm-3m), rhombohedral Bi (space group R-3m) and O₂ molecules.", "Magnetism: no moments survive from a start with parallel spins.", "Band gap (vdW-DF2): 0.67 eV, indirect, from a point near k = (0.33, 0.33, 0.26) to Γ. The least direct gap is 0.91 eV, at Γ. Here k is in the reciprocal axes of the conventional cell."]}, "run_times": {"this_calculation": ["VASP, vdW-DF2 single point, 2 runs (9 atoms): 44 s (4×4×4 k-mesh, spin-polarised, light settings) and 53 s (150 k-points) on 16 vCPUs (Intel Xeon).", "The learned potential PET-OMat, finite-difference Hessian to precondition DFT's relaxation (9 atoms): 12 s on 4 vCPUs (AMD EPYC).", "VASP, vdW-DF2 relaxation (9 atoms, 80 k-points, 3 steps): 1.7 min on 16 vCPUs (Intel Xeon).", "VASP, vdW-DF2 single point with band energies (9 atoms, 150 k-points, bands at 124 k-points): 1.9 min on 16 vCPUs (Intel Xeon).", "Together these used 84 vCPU-minutes."]}}